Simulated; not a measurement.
{"what": "The passage of one Re atom through monolayer 1T-SnS₂ with no defect.", "series": ["Metals through monolayer 1T-SnS₂ with no defect (the metal changes)", "Re through openings in monolayer 1T-SnS₂ (the opening changes)", "Re through sheets with no defect (the sheet changes)"], "method": "Plane-wave PAW DFT in our DFT code, with a smooth cutoff about 420 eV, Gaussian smearing of 0.01 eV, a dipole correction and a search for lower electronic states at each minimum and top. Structures, and every value that names no other method, are from r²SCAN+rVV10 on Γ alone, at its own lattice constant. The values of HSE06+rVV10, rev-vdW-DF2, RPBE are single points at those structures, and not their own minima or saddles. HSE06's rVV10 has our DFT code's own fitted damping. RPBE has no dispersion. Each value under energies includes the change that r²SCAN+rVV10 gave on a Γ-centred 3×3 k-mesh. The periodic cell is neutral, with one guest, and the sheet free-standing, with no substrate, metal film or field. Energies are static, with no zero-point or thermal terms, and with collinear spin and no spin–orbit coupling.", "search": "The learned potential PET-MAD-S 1.6 proposed the structures: it dropped the atom on up to ten spots of each face (or of one, where they're alike) and put it at 16 random places in the sheet, all within 2.4 Å of the cell's middle, and relaxed 3 ways through, of which 2 had their minima relaxed in DFT. The minima and tops given here were then relaxed in r²SCAN+rVV10, with every atom free and the cell fixed, the tops by a climbing elastic band. The atom was also dropped on any of the usual sites that those lacked in r²SCAN+rVV10 itself. The path is the lowest over all those hops, which may be joined through copies by symmetry. Hops that looked far lower than the highest weren't climbed. No path was tried on which the atom stays behind in place of one of the sheet's, so a lower route may exist.", "lab_check": "The barriers are unchecked, as we found no measured one for a metal's passage through a known opening. Against related measurements, mostly on supported sheets or bulk crystals, r²SCAN+rVV10 missed two of our marks. Taking a top under the free atom's energy plus 0.3 eV as passable, it gave 4 of 5 reported outcomes (3 of them inferred with DFT's help), but not the only one that was blocked, Au at bilayer silica. For K on graphene it gave a binding 46% (0.46 eV) stronger, and a height just over 7% lower, than those on graphite, against marks of 25% and 7%. It met our marks on 6 bond lengths in graphene's holes (1.2% off on average; 4 are EXAFS fits of N-doped carbon powders) and on adatoms' sites and magnetism (5 of 6 right, but not Co's site).", "known_errors": "The search can miss a lower path or minimum. A second one, with other random starts and twice the effort, moved 5 of 58 random cases' barriers by over 0.1 eV: one down by 0.4 eV (53%), and four up by 8 to 14%. Another learned potential led DFT to a barrier over 0.1 eV lower in 2 of 27 (by 4 to 5%), and to such a deeper minimum in 1 of 28 (by 7% of its binding). Cells about twice as large moved 10 barriers by 0.05 eV on average (1.5% of their mean, but 45% of the smallest), and their binding energies by up to 7%, though the cases that depend most on the k-mesh weren't among them. In 4 cases VASP, on the same structures, differed by up to 0.02 eV in the barrier (at most 8%) and up to 0.13 eV in the binding energy (29% of that one).", "definitions": "A minimum counts if the guest has pulled none of the sheet's atoms from its place, or else only where no other was found. A landing is the lowest such one that an atom dropped from that side relaxed into, which can lie within the sheet, or at which the proposed paths stopped at over 2.0 Å from the middle on that side, if the way from there has the same top. A barrier is the path's top over that landing, so it leaves out the energy to get away again afterwards. The binding energy is the free atom's and the empty sheet's, less that of the deepest minimum that counts, which needn't lie on the path. A height is over the sheet's middle plane, as that lies about the atom. The solid metal is hcp Re. An atom is out of its place if it has lost over half of its bonds or, except at a landing, if the guest has taken its site. Such exchanges weren't searched for, and can lie much deeper.", "empty_sheet": {"cell": "Sn16S32", "unstrained_lattice_constant_A": 3.655, "faces_are_alike": true, "widest_straight_channel_radius_to_the_nuclei_A": 1.21, "cell_moment_muB": {"r²SCAN+rVV10": 0.0, "HSE06+rVV10": 0.0, "rev-vdW-DF2": 0.0, "RPBE": 0.0}, "highest_filled_and_lowest_empty_level_from_the_upper_vacuum_eV": {"r²SCAN+rVV10": [-7.16, -5.14], "HSE06+rVV10": [-7.49, -4.97]}}, "free_atom_moment_muB": {"r²SCAN+rVV10": 5.0, "HSE06+rVV10": 5.0, "rev-vdW-DF2": 5.0, "RPBE": 5.0}, "outcome": "A trap lies on the path, out of which the atom has to climb about 3.2 eV in r²SCAN+rVV10, more than the barrier from above.", "energies": {"barrier_from_above_eV": {"r²SCAN+rVV10": 1.48, "HSE06+rVV10": 1.07, "rev-vdW-DF2": 1.56, "RPBE": 1.53}, "binding_energy_eV": {"r²SCAN+rVV10": 5.21, "HSE06+rVV10": 4.65, "rev-vdW-DF2": 6.08, "RPBE": 5.12}, "top_over_the_free_atom_eV": {"r²SCAN+rVV10": -3.24, "HSE06+rVV10": -2.95, "rev-vdW-DF2": -3.97, "RPBE": -2.92}, "top_over_the_deepest_minimum_eV": {"r²SCAN+rVV10": 1.97, "HSE06+rVV10": 1.7, "rev-vdW-DF2": 2.12, "RPBE": 2.2}, "deepest_minimum_over_the_solid_metal_eV": {"r²SCAN+rVV10": 2.75}, "top_over_the_solid_metal_eV": {"r²SCAN+rVV10": 4.72}}, "top_of_the_path": {"nearest_neighbours_A": {"S": [2.12, 2.53, 2.61], "Sn": [2.57, 2.6, 2.74]}, "guest_hirshfeld_moment_muB": 0.52, "guest_bader_charge_e": 0.55, "sheet_bonds_opened": ["S–Sn from 2.57 to 3.48 Å", "S–Sn from 2.57 to 4.22 Å", "S–Sn from 2.57 to 3.13 Å", "S–Sn from 2.57 to 3.25 Å", "S–Sn from 2.57 to 3.24 Å"], "largest_move_of_a_sheet_atom_A": 1.19, "cell_moment_muB": {"r²SCAN+rVV10": 1.0, "HSE06+rVV10": 1.0, "rev-vdW-DF2": 1.0, "RPBE": 1.0}, "highest_filled_and_lowest_empty_level_from_the_upper_vacuum_eV": {"r²SCAN+rVV10": [-5.88, -5.27], "HSE06+rVV10": [-6.18, -5.09]}, "energy_of_bending_the_sheet_alone_eV": 6.25}, "lower_minimum_with_an_atom_of_the_sheet_out_of_its_place": {"under_the_deepest_that_counts_eV": 2.32, "from_the_axis_A": 1.83, "nearest_neighbours_A": {"S": [2.34, 2.34, 2.34, 2.45, 2.45, 2.45]}, "sheet_bonds_opened": ["S–Sn from 2.57 to 4.77 Å", "S–Sn from 2.57 to 4.77 Å", "S–Sn from 2.57 to 4.77 Å"]}, "structures": {"about": "Cartesian positions in Å, from r²SCAN+rVV10, of the guest and of 24 of the sheet's atoms about its way.", "cell": [[14.62, 0.0, 0.0], [-7.31, 12.662, 0.0], [0.0, 0.0, 17.0]], "empty": ["Sn -0.91 1.58 0.00", "S 0.91 0.53 1.46", "S -0.91 -0.53 -1.46", "S -0.91 3.69 1.46", "S -2.74 2.64 -1.46", "Sn 2.74 -4.75 0.00", "Sn 0.91 -1.58 0.00", "S 2.74 -2.64 1.46", "S 0.91 -3.69 -1.46", "Sn 2.74 1.58 0.00", "S 4.57 0.53 1.46", "S 2.74 -0.53 -1.46", "Sn 0.91 4.75 0.00", "S 2.74 3.69 1.46", "S 0.91 2.64 -1.46", "Sn 4.57 -1.58 0.00", "S 4.57 2.64 -1.46", "Sn -4.57 1.58 0.00", "S -2.74 0.53 1.46", "S -4.57 -0.53 -1.46", "Sn -0.91 -4.75 0.00", "Sn -2.74 -1.58 0.00", "S -0.91 -2.64 1.46", "S -2.74 -3.69 -1.46"], "top_of_the_path": ["Re 1.36 0.25 0.51", "Sn -1.02 1.46 -0.08", "S 0.97 0.47 2.59", "S -1.44 -0.54 -2.13", "S -0.99 3.55 1.51", "S -2.73 2.65 -1.52", "Sn 2.74 -4.60 -0.02", "Sn 0.47 -1.63 -1.03", "S 2.57 -2.39 1.34", "S 0.92 -3.84 -1.88", "Sn 3.29 1.87 1.02", "S 5.05 0.47 1.89", "S 2.97 -0.31 -1.35", "Sn 0.91 4.61 0.20", "S 2.87 4.07 1.92", "S 1.11 2.31 -1.08", "Sn 4.56 -1.55 0.07", "S 4.51 2.59 -1.04", "Sn -4.56 1.57 -0.11", "S -2.81 0.35 1.27", "S -4.78 -0.53 -1.64", "Sn -0.97 -4.75 -0.28", "Sn -2.91 -1.67 -0.40", "S -0.97 -2.56 0.94", "S -2.92 -3.87 -1.73"]}, "run_times": ["relaxation with r²SCAN+rVV10 in our DFT code (3 atoms): 7 s on 8 vCPUs (AMD EPYC).", "starting structures, relaxed by the learned potential PET-MAD-S 1.6 (48 atoms): 23 s on 4 vCPUs (AMD EPYC).", "r²SCAN+rVV10 relaxations in our DFT code, with searches for lower electronic states, 14 runs (48 to 49 atoms): 19 to 673 s each on 16 vCPUs (AMD EPYC, AMD EPYC 9755, Intel Xeon).", "a search for resting places and paths, by the learned potential PET-MAD-S 1.6 (49 atoms): 798 s on 8 vCPUs (Intel Xeon).", "r²SCAN+rVV10 climbing elastic band in our DFT code, with a search for lower electronic states at its top, 9 runs (49 atoms): 297 to 1,464 s each on 16 vCPUs (AMD EPYC, Intel Xeon).", "single points in our DFT code, with searches for lower electronic states, by r²SCAN+rVV10, rev-vdW-DF2, RPBE, 5 runs (1 to 49 atoms): 47 to 275 s each on 16 vCPUs (AMD EPYC).", "HSE06+rVV10 single point in our DFT code, started from r²SCAN+rVV10's, with searches for lower electronic states, 3 runs (49 atoms): 19 to 23 s each on one H100.", "single points in our DFT code, with searches for lower electronic states, by r²SCAN+rVV10 (48 atoms): 105 s on 16 vCPUs (Intel Xeon).", "HSE06+rVV10 single point in our DFT code, started from r²SCAN+rVV10's, with searches for lower electronic states, 2 runs (1 to 48 atoms): 14 to 15 s each on one H200.", "r²SCAN+rVV10 relaxation of the solid metal in our DFT code (2 atoms): 32 s on 8 vCPUs (AMD EPYC)."]}